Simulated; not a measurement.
{"formula": "Sr2MnO4", "space_group": "P2_1/c", "property": "magnetic ground state among collinear orders", "method": {"name": "r²SCAN+U (U = 1.7 eV on Mn)", "program": "dft", "known_error": "On oxides and halides with a U in our tests, it told rightly whether a magnet has a net moment or is an antiferromagnet in 158 of 184, missed measured ordered moments by 0.3 μB on average, and gave an order to 10 of 11 that really have none. Its competing phases and elements may have used any of our builds. Put on one zero, their energies agreed within 0.13 meV per atom in nine of ten, but about one magnetic run in fifty ended in another state."}, "notes": ["The moments are spins alone, and a site's is that within a sphere whose radius is about 0.4 of its atom's shortest bond.", "A label such as O2 counts that element's sites, in the structure's order.", "In our tests on oxides, the gap in r²SCAN with a U missed measured ones by 0.5 eV on average, and was about as often too wide as too narrow."], "caution": "Some of these results are doubtful; see the notes after them.", "values": {"magnetic_order": "antiferromagnetic", "kind_of_order_is_decided_in_this_method": true, "net_moment_μB_per_formula_unit": 0.0, "site_moments_μB": {"Mn": [2.33, -2.33], "O2": [0.04, -0.04], "O3": [0.04, -0.04]}, "list_of_orders": [{"order": "spins opposed in none of the Mn–Mn pairs at 4.35 Å, none at 4.79 Å and half at 4.95 Å", "energy_meV_per_magnetic_atom": -1.9}, {"order": "the ground state's order (spins opposed in all of the Mn–Mn pairs at 4.35 Å, all at 4.79 Å and none at 4.95 Å)", "energy_meV_per_magnetic_atom": -1.8}, {"order": "spins opposed in none of the Mn–Mn pairs at 4.35 Å, all at 4.79 Å and all at 4.95 Å", "energy_meV_per_magnetic_atom": -1.5}, {"order": "spins opposed in all of the Mn–Mn pairs at 4.35 Å, all at 4.79 Å and all at 4.95 Å", "energy_meV_per_magnetic_atom": -1.5}, {"order": "parallel spins", "energy_meV_per_magnetic_atom": 0}]}, "structure": {"cell": {"a": 5.735, "b": 7.336, "c": 10.97, "beta": 116}, "sites": [["Sr", "4e", 0.0174, 0.0116, 0.3027], ["Sr", "4e", 0.298, 0.6469, 0.5729], ["Mn", "4e", 0.3487, 0.2153, 0.5813], ["O", "4e", 0.1392, 0.1702, 0.1336], ["O", "4e", 0.2539, 0.1565, 0.9247], ["O", "4e", 0.2941, 0.521, 0.0741], ["O", "4e", 0.3186, 0.7675, 0.3051]], "relaxed_in": "r²SCAN+U (U = 1.7 eV on Mn)", "starting_structure": "a guess, made by putting other elements into a known structure and scaling its cell"}, "ground_state": {"method": "r²SCAN+U", "program": "dft", "energy_above_hull_meV_per_atom": 163}, "notes_on_the_results": {"notes": ["By their coarse meshes of k-points, the list's energies can be several meV off.", "The crystal's relaxation moved far from the starting structure.", "The crystal lies 163 meV per atom above another structure of this formula, a measured one (COD 1008125) in space group I4/mmm.", "Spins are opposed in all of the Mn–Mn pairs at 4.35 Å and in all at 4.79 Å. The spins form alternating (1 0 −1) layers, 2.9 Å apart.", "This is the lowest state found from 14 collinear starts. The list's distances and energies, per Mn, are from rougher runs with fewer k-points, on the structure relaxed from parallel spins. With the full k-points, and relaxed only where that promised a gain, this state lies 1.8 meV per Mn below parallel spins. Relaxing this order promised next to no gain, so its structure is the one to which the parallel start relaxed. The list leaves out further states, from −1.3 up.", "The electrons with a U may settle in several states, and this is the lowest that a search found in this cell."]}}